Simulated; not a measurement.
{"formula": "Ba2P", "space_group": "Cmce", "property": "electric field gradients and quadrupole couplings", "method": {"name": "r²SCAN+rVV10", "program": "dft", "known_error": "In our tests on 74 crystals, none a known magnet or with a U, 83 quadrupole couplings lay typically 10% from the measured ones, but small ones can be far off, and in four salts with nearly degenerate d orbitals Fe's Mössbauer splittings were mostly 1.6 to 3 times too large."}, "notes": ["The gradients are for atoms at rest. Vzz is the tensor's principal value of largest size. A coupling is the size of eQVzz/h, for the isotope's tabulated quadrupole moment Q (Stone, IAEA, INDC(NDS)-0833, 2021).", "The gradients are those of the magnetic state, whose order, uneven filling of the orbitals or slight distortion can give a site a gradient or an asymmetry that the structure's symmetry forbids. Where it makes a site's atoms differ, the largest is given. An NQR line leaves out the hyperfine field of that order, which would split it."], "caution": "Some of these results are doubtful; see the notes after them.", "structure": {"cell": {"a": 4.681, "b": 7.919, "c": 15.888}, "sites": [["Ba", "8f", 0, 0.164, 0.3926], ["P", "4a", 0, 0, 0]], "relaxed_in": "r²SCAN+rVV10", "starting_structure": "a calculated one from the Alexandria database"}, "values": {"sites": {"Ba": {"Vzz_1e21_V_per_m2": 0.53, "asymmetry": 0.2, "Vzz_axis": "at 83° to its shortest bond (to P)", "isotope": "137Ba", "quadrupole_coupling_size_MHz": 3.04, "highest_NQR_line_MHz": 1.53}, "P": {"Vzz_1e21_V_per_m2": 1.01, "asymmetry": 0.03}}}, "ground_state": {"method": "r²SCAN+rVV10", "program": "dft", "energy_above_hull_meV_per_atom": null, "magnetic_order": "antiferromagnetic"}, "notes_on_the_results": {"notes": ["At P, a coarser mesh of k-points may change the gradient by up to a quarter, or by 0.04 × 10²¹ V/m² where it is small.", "The remaining notes are on the crystal's structure and ground state.", "Each spin is spread over several atoms or lies between them. The spin density's absolute value adds up to 0.66 μB per formula unit, and the moments within atomic spheres, without their signs, to 0.01. The state that counts as parallel spins has a net moment of 0.82 μB per formula unit. DFT often gives a metal weak moments that the real one lacks, so this one's may not be real.", "Another opposed order of its spins, which wasn't relaxed, may lie as low, and would have somewhat different moments and bands."]}, "run_times": {"this_property": ["r²SCAN+rVV10 single point with electric field gradients, 2 runs (12 atoms, spin-polarised): 5.1 min (160 k-points) and 10 min (324 k-points) on 4 vCPUs (Intel Xeon).", "r²SCAN+rVV10 single point with electric field gradients, 2 runs (12 atoms, spin-polarised): 3.1 min (160 k-points) and 4.7 min (324 k-points) on 16 vCPUs (Intel Xeon).", "Together these used 3.1 vCPU-hours."]}}